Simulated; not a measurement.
{"formula": "Au3Zn", "space_group": "I4_1/acd", "property": "Bader charges", "method": {"name": "r²SCAN, with Bader's analysis of the density", "program": "our DFT code", "known_error": "In our tests on over 100 crystals, our DFT code's and VASP's mean charges of an element differed by 0.01 e in the median, and by about 0.3 e at most, in perchlorates, where our DFT code's match a calculation with all the electrons."}, "notes": ["Sites are numbered by element in the order of the structure's list, and are given only where an element's atoms differ by 0.05 e or more.", "A Bader charge is not an oxidation state: in a salt it's usually smaller, and in an alloy it also counts how the atoms share the space.", "Our own script averages the atoms' charges, and gives any maximum of the density on a bond between two like atoms of a non-metal or metalloid to those atoms.", "Electrons between the atoms, as in an electride, count as an atom's unless the density has a maximum there.", "The values leave out spin–orbit coupling."], "structure": {"origin_choice": 2, "cell": {"a": 5.67, "c": 33.104}, "sites": [["Au", "16d", 0, 0.25, 0.3155], ["Au", "16e", 0.2488, 0, 0.25], ["Au", "16f", 0.18, 0.43, 0.125], ["Zn", "16d", 0, 0.25, 0.0565]], "relaxed_in": "r²SCAN", "starting_structure": "a measured one from the Crystallography Open Database"}, "values": {"mean_charges_e": {"Au": -0.23, "Zn": 0.69}, "charges_of_unlike_sites_e": {"Au1": -0.24, "Au2": -0.27, "Au3": -0.18}, "mean_basin_volumes_Å3": {"Au": 18.4, "Zn": 11.2}}, "ground_state": {"method": "r²SCAN", "program": "our DFT code", "energy_above_hull_meV_per_atom": 0, "magnetic_order": "none"}, "run_times": {"this_property": ["Our DFT code, r²SCAN single point with Bader charges (32 atoms, 243 k-points): 29 s on 16 vCPUs (AMD EPYC)."]}}